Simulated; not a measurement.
{"formula": "AgCoF5", "space_group": "C2/m", "property": "orbital make-up of the electronic states", "method": {"name": "r²SCAN+U (U = 2.3 eV on Co), with Löwdin's projections of the states", "program": "our DFT code", "known_error": "In our tests on eleven compounds of Cr to Ni, VASP's U, which acts on other orbitals than our DFT code's, gave the d states 1 to 9 points more of the valence edge, in one made the lowest empty state another band's, and moved the d states' centre up by up to 0.4 eV and the anion's p down by up to 0.6 in the five where those were compared, while another choice of orbitals often changes a share by 10 to 60% of itself."}, "notes": ["Our DFT code projects the states on free atoms' orbitals, made orthogonal by Löwdin's method, and our own script averages over energy, so counts and shares are approximate.", "A shell's centre is the mean energy of the middle 80% of its filled states, over all its element's atoms, and its marks are the means around their 10% and 90% points. Its count includes its share of the bonds, so a formally empty shell has one too.", "What a shell has below the lowest energy that is counted, as in the 2s bands of N, O and F, is left out, so its count can be short.", "Energies are from the valence-band top, and states are counted down to −12 eV. A shell may have gaps between its marks, so its centre is a mean and needn't be a level. Weight in a distant band can pull a mark far out, and the centre too.", "The U lowers the filled states of the shell that it acts on and raises the empty ones, so these figures depend on its size.", "The shares of the highest filled and the lowest empty state are means over any states that are degenerate with them. Those within 0.3 eV can differ, since a flatter band nearby can outweigh that state.", "The rest of the states lies in shells that aren't named, such as most elements' outer s, or in no orbital, as between the atoms. Most metals' empty p shells aren't projected on, so their neighbours' counts and shares take in part of that weight.", "The remaining notes are on the crystal's structure and ground state.", "r²SCAN+U can choose the wrong magnetic order, or give one to a crystal that really has none."], "caution": "The crystal's structure or ground state is in some doubt; see the notes after the results.", "values": {"filled_shells": {"Ag 4d": {"electrons_per_atom": 9.3, "centre_eV": -2.26, "lower_mark_eV": -4.8, "upper_mark_eV": -0.8}, "Co 3d": {"electrons_per_atom": 6.6, "centre_eV": -5.04, "lower_mark_eV": -7.3, "upper_mark_eV": -1.4}, "F 2p": {"electrons_per_atom": 5.7, "centre_eV": -3.17, "lower_mark_eV": -5.6, "upper_mark_eV": -1.4}}, "shares_within_0.3_eV_of_the_valence_band_top_percent": {"Ag 4d": 47, "F 2p": 43, "Co 3d": 7, "the rest": 3}, "shares_within_0.3_eV_of_the_conduction_band_bottom_percent": {"Ag 4d": 60, "F 2p": 34, "Co 3d": 2, "the rest": 4}, "shares_of_the_highest_filled_state_percent": {"Ag 4d": 45, "F 2p": 45, "Co 3d": 8, "the rest": 2}, "shares_of_the_lowest_empty_state_percent": {"Ag 4d": 58, "F 2p": 30, "Co 3d": 6, "the rest": 6}}, "structure": {"cell": {"a": 7.273, "b": 7.869, "c": 3.855, "beta": 116.03}, "sites": [["Ag", "2a", 0, 0, 0], ["Co", "2b", 0, 0.5, 0], ["F", "2d", 0, 0.5, 0.5], ["F", "4g", 0, 0.2658, 0], ["F", "4i", 0.2029, 0, 0.75]], "relaxed_in": "r²SCAN+U (U = 2.3 eV on Co)", "starting_structure": "a calculated one from the Alexandria database"}, "ground_state": {"method": "r²SCAN+U", "program": "our DFT code", "energy_above_hull_meV_per_atom": 8, "magnetic_order": "antiferromagnetic"}, "notes_on_the_results": {"notes": ["The remaining notes are on the crystal's structure and ground state.", "The crystal's relaxation began in space group Immm with 7 atoms in the primitive cell, and didn't keep that symmetry.", "The electrons with a U may settle in several states, and this is the lowest that a search found in this cell.", "The crystal has moments on Ag, which has no U, and in our tests on such compounds the gap in r²SCAN+U was typically a third of HSE06's."]}, "run_times": {"this_property": ["Our DFT code, r²SCAN+U single point with density of states (14 atoms, 100 k-points, 968-point k-mesh for the density of states, spin-polarised): 57 s on 16 vCPUs (AMD EPYC)."]}}